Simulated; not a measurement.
{"formula": "LaMg3Bi3", "space_group": "R-3", "property": "spin–orbit splittings at the band edges", "method": {"name": "r²SCAN with spin–orbit coupling", "program": "dft", "known_error": "In our tests on 11 semiconductors with no atom heavier than tellurium, r²SCAN's split-off energies were typically 5% under the measured ones (in Carrier and Wei, arXiv:cond-mat/0403409), while its gaps are usually too narrow, and its spin splittings have had only one test against measurement (Sakano et al., arXiv:1205.3005)."}, "notes": ["The bands, and so the gap, were made self-consistent with spin–orbit coupling, with no atom moved.", "The crystal has an inversion, which with time reversal keeps every level twofold, so no band's spins are split.", "Coordinates of k are in the reciprocal axes of the conventional cell.", "The remaining notes are on the crystal's structure and ground state.", "Without spin–orbit coupling, the gap in r²SCAN+rVV10 of a compound of Pb, Bi or Po can be far wider than the real one, as it is in PbTe and Bi₂Te₃.", "With spin–orbit coupling a gap in r²SCAN+rVV10 is usually too narrow, so it needn't be nearer the real one than the gap without."], "values": {"r²SCAN_gap_without_the_coupling_eV": 1.02, "r²SCAN_gap_with_the_coupling_eV": 0.54, "valence_top_at": "Γ", "conduction_bottom_at": "near k = (0.04, 0.48, 0.56)", "valence_spin_splitting_meV": 0, "valence_spin_splitting_coefficient_α_eV_Å": 0, "conduction_spin_splitting_meV": 0, "conduction_spin_splitting_coefficient_α_eV_Å": 0}, "structure": {"cell": {"a": 8.25, "c": 22.95}, "sites": [["La", "6c", 0, 0, 0.1663], ["Mg", "18f", 0.0022, 0.3343, 0.6235], ["Bi", "18f", 0.0014, 0.3319, 0.42]], "relaxed_in": "r²SCAN+rVV10", "starting_structure": "a guess, made by putting other elements into another crystal's structure, and relaxing or resizing it with learned potentials"}, "ground_state": {"method": "r²SCAN+rVV10", "program": "dft", "energy_above_hull_meV_per_atom": 0, "magnetic_order": "none"}, "notes_on_the_results": {"notes": ["Without the coupling, the valence edge at Γ has three levels within 62 meV. With it, the second pair of levels there lies 6.6 meV lower than the first, and the third 1.08 eV lower. The closest fit to one threefold level has a split-off energy of 1.07 eV. That doesn't count as a value, since without the coupling another level lies 745 meV lower, and the coupling here may be strong enough to mingle the two.", "Without the coupling, the conduction edge isn't a threefold level that lies clear of the other bands, so it gets no split-off energy."]}, "run_times": {"this_property": ["r²SCAN single point, 2 runs (14 atoms): 7 s (25 k-points) and 18 s (98 k-points) on 4 vCPUs (AMD EPYC).", "r²SCAN single point with band energies, 2 runs (14 atoms, 25 k-points): 8 s (bands at 32 k-points) and 15 s (bands at 44 k-points) on 16 vCPUs (AMD EPYC).", "r²SCAN single point with band energies (14 atoms, 25 k-points, bands at 15 k-points): 11 s on 4 vCPUs (AMD EPYC).", "r²SCAN+SOC single point with band energies (14 atoms, 25 k-points, with a search for the band edges over many further k-points): 19 s on 16 vCPUs (AMD EPYC).", "Together these used 14 vCPU-minutes."]}}